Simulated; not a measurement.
{"formula": "RhSn2", "space_group": "Cmce", "property": "vacancy", "of": {"defect": "Rh vacancy", "charge": 0}, "method": {"name": "r²SCAN supercell, relaxed in a fixed cell", "program": "dft", "known_error": "In 25 pure metals the vacancy's energy was 0.3 eV from the measured one on average and up to 1.1 eV off; no alloy or metallic compound was checked, and of magnetic compounds only two oxides, whose O vacancies were 0.3 and 0.9 eV too high."}, "notes": ["It is in a supercell of 48 atoms that repeats every 9.4 Å.", "In the compound the chemical potential of Rh is at most its element's, and wherever it is lower, the vacancy costs less by as much.", "The values leave out spin–orbit coupling."], "values": {"formation_energy_with_its_atom_put_in_its_element_eV": 1.7, "the_same_with_no_atom_moved_eV": 1.78, "element_as": "fcc Rh (space group Fm-3m)", "change_of_net_moment_muB": 0.0}, "structure": {"cell": {"a": 12.292, "b": 6.325, "c": 6.328}, "sites": [["Rh", "8d", 0.118, 0, 0], ["Sn", "8e", 0.25, 0.247, 0.25], ["Sn", "8f", 0, 0.1636, 0.6634]], "relaxed_in": "r²SCAN", "starting_structure": "a calculated one from the Materials Project"}, "ground_state": {"method": "r²SCAN", "program": "dft", "energy_above_hull_meV_per_atom": 0, "magnetic_order": "none"}, "notes_on_the_results": {"notes": ["Relaxing moves the nearest atoms: 8 Sn by 0.01 Å inwards on average; 1 Rh by 0.10 Å inwards.", "A learned potential (PET-OMat) gave DFT its first guess, and found no other low minimum by pushing the atoms around this vacancy."]}, "run_times": {"this_property": ["The learned potential PET-OMat, relaxations of a supercell with a vacancy (47 atoms, 1 defect position): 25 s on 16 vCPUs (AMD EPYC).", "r²SCAN relaxation in a fixed cell, 2 runs (18 k-points, 4 steps): 45 s (47 atoms) and 64 s (48 atoms) on 16 vCPUs (AMD EPYC).", "r²SCAN single point, 5 runs: from 29 s (47 atoms, 18 k-points) to 4.4 min (47 atoms, 144 k-points) on 16 vCPUs (AMD EPYC), summing to 7.9 min.", "r²SCAN single point (12 atoms, 72 k-points): 21 s on 4 vCPUs (AMD EPYC).", "Together these used 2.7 vCPU-hours.", "Its runs, timed or not, include those on the perfect crystal, but not any shared ones behind its element's energy."]}}